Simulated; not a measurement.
{"formula": "HfRhPtIn", "space_group": "F-43m", "property": "band gap", "method": {"name": "HSE06, without phonons or spin–orbit coupling", "program": "dft", "known_error": "In our tests HSE06 closed several narrow gaps, of up to 0.3 eV, and an optical one of 0.75 eV. A zero can also be false where the real crystal has a lower symmetry."}, "values": {"band_gap_eV": 0.0, "band_gap_with_spin_orbit_eV": null}, "structure": {"cell": {"a": 6.511}, "sites": [["Hf", "4a", 0, 0, 0], ["Rh", "4c", 0.25, 0.25, 0.25], ["Pt", "4d", 0.75, 0.75, 0.75], ["In", "4b", 0.5, 0.5, 0.5]], "relaxed_in": "r²SCAN", "starting_structure": "a calculated one from the Alexandria database"}, "ground_state": {"method": "r²SCAN", "program": "dft", "energy_above_hull_meV_per_atom": 72, "band_gap_eV": 0.0, "band_gap_with_spin_orbit_eV": 0.0, "magnetic_order": "none"}, "notes_on_the_results": {"notes": ["HSE06 with spin–orbit coupling wasn't run, since so plain a metal would have no gap with it either."]}, "run_times": {"this_property": ["HSE06 single point with band energies (4 atoms, 6×6×6 k-mesh, bands at 5 k-points): 20 s on 16 vCPUs (Intel Xeon)."]}}